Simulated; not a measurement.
{"formula": "W3MoSe6S2", "space_group": "P3m1", "property": "dielectric response", "method": {"name": "r²SCAN perturbation theory for the field, and r²SCAN+rVV10 finite displacements for the vibrations, at 0 K", "program": "dft", "known_error": "In our tests against measurements, in r²SCAN, electronic permittivities over 5, in transition metals' compounds, were typically 16% too high (12 crystals), and static ones under 20 in those compounds were 13% off (10, mostly measured at room temperature)."}, "notes": ["In our tests on crystals that have gaps under 1.5 eV and no Pb or Bi, the electronic permittivity was up to 40% off.", "The indices and the reflectance, at normal incidence, hold well below the gap and above the vibrations, and the polarisability is by Clausius and Mossotti's relation. A single permittivity is a mean over directions, and the single index and the reflectance follow from the mean electronic permittivity. The principal indices are listed lowest first, and the birefringence is their spread.", "Tensors have x along a and y in the plane of a and b, and a Born tensor is that of the atom at its site's listed position, with a row for each direction of the field. An element's sites are numbered in the structure's order.", "The listed frequencies are harmonic, at Γ and transverse, with each degenerate set given once. Stability away from Γ wasn't calculated.", "The static permittivity is for a cell that keeps its shape, so it leaves out any part from a piezoelectric strain.", "The values leave out spin–orbit coupling."], "caution": "Some of these results are doubtful; see the notes after them.", "structure": {"cell": {"a": 3.266, "c": 25.963}, "sites": [["W", "1a", 0, 0, 0], ["W", "1a", 0, 0, 0.5003], ["W", "1b", "1/3", "2/3", 0.2459], ["Mo", "1b", "1/3", "2/3", 0.7543], ["Se", "1a", 0, 0, 0.1813], ["Se", "1a", 0, 0, 0.3105], ["Se", "1a", 0, 0, 0.69], ["Se", "1a", 0, 0, 0.8187], ["Se", "1b", "1/3", "2/3", 0.4357], ["Se", "1b", "1/3", "2/3", 0.565], ["S", "1b", "1/3", "2/3", 0.059], ["S", "1b", "1/3", "2/3", 0.941]], "relaxed_in": "r²SCAN+rVV10", "starting_structure": "a calculated one from the Alexandria database"}, "values": {"static_permittivity": 12.0, "electronic_permittivity": 11.8, "ionic_permittivity": 0.15, "refractive_index": 3.44, "principal_refractive_indices": [2.49, 3.821, 3.821], "birefringence": 1.331, "reflectance_below_the_gap": 0.301, "electronic_polarisability_Å3_per_formula_unit": 44.8, "static_permittivity_tensor": [[14.8, 0, 0], [0, 14.8, 0], [0, 0, 6.23]], "electronic_permittivity_tensor": [[14.6, 0, 0], [0, 14.6, 0], [0, 0, 6.2]], "born_charges_e": [{"site": "W1", "mean": -0.38, "tensor": [[-0.34, 0, 0], [0, -0.34, 0], [0, 0, -0.46]]}, {"site": "W2", "mean": -0.93, "tensor": [[-1.11, 0, 0], [0, -1.11, 0], [0, 0, -0.56]]}, {"site": "W3", "mean": -0.92, "tensor": [[-1.11, 0, 0], [0, -1.11, 0], [0, 0, -0.55]]}, {"site": "Mo", "mean": -1.33, "tensor": [[-1.66, 0, 0], [0, -1.66, 0], [0, 0, -0.65]]}, {"site": "Se1", "mean": 0.45, "tensor": [[0.55, 0, 0], [0, 0.55, 0], [0, 0, 0.25]]}, {"site": "Se2", "mean": 0.46, "tensor": [[0.55, 0, 0], [0, 0.55, 0], [0, 0, 0.28]]}, {"site": "Se3", "mean": 0.67, "tensor": [[0.83, 0, 0], [0, 0.83, 0], [0, 0, 0.35]]}, {"site": "Se4", "mean": 0.66, "tensor": [[0.83, 0, 0], [0, 0.83, 0], [0, 0, 0.31]]}, {"site": "Se5", "mean": 0.46, "tensor": [[0.55, 0, 0], [0, 0.55, 0], [0, 0, 0.28]]}, {"site": "Se6", "mean": 0.46, "tensor": [[0.56, 0, 0], [0, 0.56, 0], [0, 0, 0.26]]}, {"site": "S1", "mean": 0.2, "tensor": [[0.17, 0, 0], [0, 0.17, 0], [0, 0, 0.25]]}, {"site": "S2", "mean": 0.2, "tensor": [[0.17, 0, 0], [0, 0.17, 0], [0, 0, 0.24]]}], "infrared_active_frequencies_cm-1": [16, 17, 24, 28, 29, 41, 170, 176, 177, 246, 250, 250, 253, 255, 286, 290, 312, 313, 340, 358, 418, 423], "permittivity_that_each_adds": [0.0, 0.0, 0.0, 0.0, 0.0, 0.0, 0.0, 0.0, 0.0, 0.0, 0.03, 0.03, 0.0, 0.0, 0.0, 0.08, 0.01, 0.0, 0.0, 0.0, 0.0, 0.0], "other_optical_frequencies_cm-1": [], "highest_polar_longitudinal_frequency_cm-1": 423}, "ground_state": {"method": "r²SCAN+rVV10", "program": "dft", "energy_above_hull_meV_per_atom": 12, "magnetic_order": "none"}, "notes_on_the_results": {"notes": ["The least direct gap is only 0.80 eV in r²SCAN+rVV10, whose gaps are usually too narrow, so the electronic permittivity and the figures that grow with it may be too large. In our tests r²SCAN's ε∞ was 7% above measurement in GaAs, but 29% in Cu₂O, whose band edge has d states.", "Of the 0.15 that the ions add to the mean permittivity, 0.08 comes from the vibration at 290 cm⁻¹ (kinetic energy 62% Mo and 38% Se), 0.03 from that at 250 cm⁻¹ (54% Se and 46% W) and 0.03 from that at 250 cm⁻¹ (54% Se and 46% W). The polar vibrations' mean frequency, weighted by what each adds and taken over inverse squares, is 274 cm⁻¹. That leaves out those under 250 cm⁻¹, which together add under 0.01.", "The lowest optical vibration's kinetic energy is 45% Se and 43% W, and the highest one's 75% S and 25% W.", "The lowest frequency is too near zero to tell whether the crystal would distort, since for such a vibration a real one under 20 cm⁻¹ can't be told from an imaginary one.", "The remaining notes are on the crystal's structure and ground state.", "At its size, the gap in r²SCAN+rVV10 is typically 20 to 40% too narrow, by our tests, and can be under half the real one."]}, "run_times": {"this_property": ["r²SCAN+rVV10 finite-difference Γ-point phonons with their ground state (12 atoms, 225 k-points): 3.8 min on 16 vCPUs (AMD EPYC).", "r²SCAN DFPT permittivity and Born charges with their ground state (12 atoms, 225 k-points, further k-points of its own for the field's response): 70 s on 16 vCPUs (AMD EPYC).", "Together these used 79 vCPU-minutes."]}}